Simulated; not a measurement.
{"formula": "NaLi(NO3)2", "space_group": "C2/c", "property": "effective masses", "method": {"name": "r²SCAN without spin–orbit coupling or phonons, as the bare bands' conductivity masses, averaged over each edge's carriers at 300 K", "program": "The DFT code and BoltzTraP2 26.3.1", "known_error": "We have no test on bands as narrow as its holes', whose masses depend strongly on the functional, and whose real carriers often hop as small polarons, while in our tests the electrons' masses of 12 semiconductors were 8% off HSE06's."}, "notes": ["A carrier's mass is the harmonic mean over directions.", "The distance to the next band is the least at one k-point, among the states within 0.1 eV of the edge.", "Values are capped at 50 mₑ. A heavier mass is only rough, and the interpolation's noise can make it far too light.", "Coordinates of k are in the reciprocal axes of the conventional cell.", "The remaining notes are on the crystal's structure and ground state.", "The gap in r²SCAN is typically 20 to 30% too narrow, by our tests."], "structure": {"cell": {"a": 8.09, "b": 9.611, "c": 5.961, "beta": 105.04}, "sites": [["Na", "4e", 0, 0.1261, 0.25], ["Li", "4e", 0, 0.5959, 0.25], ["N", "8f", 0.2507, 0.3566, 0.243], ["O", "8f", 0.1175, 0.4119, 0.118], ["O", "8f", 0.1357, 0.0696, 0.6335], ["O", "8f", 0.2333, 0.2732, 0.7543]], "relaxed_in": "r²SCAN", "starting_structure": "a calculated one from the Alexandria database"}, "values": {"electron_mass_mₑ": 2.3, "electron_masses_by_direction_mₑ": {"at 17° from the normal to the bc plane": 1.4, "along b": 2.3, "at 17° from c": 7.2}, "electron_density_of_states_mass_mₑ": 3.0, "effective_density_of_conduction_states_at_300_K_per_cm3": 1.3e+20, "conduction_bottom_at": "zone-boundary point k = (0, 1, 0)", "distance_to_the_next_conduction_band_eV": 0.49, "hole_mass_mₑ": 9.5, "hole_masses_by_direction_mₑ": {"along b": 4.6, "at 4° from [101]": 12, "at 22° from [10−1]": "over 50"}, "hole_density_of_states_mass_mₑ": 25, "effective_density_of_valence_states_at_300_K_per_cm3": 3.2e+21, "valence_top_at": "near k = (0.6, 0, −0.33)", "distance_to_the_next_valence_band_eV": 0.0}, "ground_state": {"method": "r²SCAN", "program": "dft", "energy_above_hull_meV_per_atom": 30, "magnetic_order": "none"}, "notes_on_the_results": {"notes": ["The valence band comes within 0.02 eV of its top at the zone-boundary point k = (0, 1, 0) too.", "Holes, whose edge lies at a point near k = (0.6, 0, −0.33): 4.56 mₑ along b, 11.8 at 4° from [101] and 86 at 22° from [10−1], with a harmonic mean of 9.50. Their band comes within 0.02 eV of that edge at the zone-boundary point k = (0, 1, 0), where the gap counts as direct. Their density-of-states mass, with all bands and valleys, is 25.1 mₑ. At the edge's own wavevector, the next band lies 0.08 eV lower. Among the states within 0.1 eV of the edge, that vertical distance falls to zero."]}, "run_times": {"this_property": ["r²SCAN single point with band energies, 5 runs (20 atoms, 40 k-points): from 7 s (bands at 266 k-points) to 17 s (bands at 320 k-points) on 16 vCPUs, summing to 55 s.", "r²SCAN single point with band energies (20 atoms, 40 k-points, bands at 1 k-point): 7 s on 4 vCPUs (Intel Xeon).", "BoltzTraP2, band interpolation and Boltzmann transport (20 atoms, 6 bands, 613 irreducible k-points): 5 s on 4 vCPUs (AMD EPYC).", "Together these used 15 vCPU-minutes."]}}